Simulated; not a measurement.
{"formula": "SrInSe2", "space_group": "P1", "property": "orbital make-up of the electronic states", "method": {"name": "r²SCAN+rVV10, with Löwdin's projections of the states", "program": "our DFT code", "known_error": "In our tests on 61 crystals, our DFT code and VASP agreed within 0.05 eV on a centre and 1 point on a share nine times in ten, but another choice of orbitals often changes a share by 10 to 60% of itself, and typically moves a centre by 0.1 eV, or by 0.3 for an early metal's d and 0.7 for a metal's p."}, "notes": ["Our DFT code projects the states on free atoms' orbitals, made orthogonal by Löwdin's method, and our own script averages over energy, so counts and shares are approximate.", "A shell's centre is the mean energy of the middle 80% of its filled states, over all its element's atoms, and its marks are the means around their 10% and 90% points. Its count includes its share of the bonds, so a formally empty shell has one too.", "Energies are from the valence-band top, and states are counted down to −17 eV. A shell may have gaps between its marks, so its centre is a mean and needn't be a level. Weight in a distant band can pull a mark far out, and the centre too.", "The shares of the highest filled and the lowest empty state are means over any states that are degenerate with them. Those within 0.3 eV can differ, since a flatter band nearby can outweigh that state.", "The rest of the states lies in shells that aren't named, such as most elements' outer s, or in no orbital, as between the atoms. Most metals' empty p shells aren't projected on, so their neighbours' counts and shares take in part of that weight.", "The empty d shell of Sr is projected on for the shares, and not for the counts.", "The d shell of Sr is wide enough to take in part of the neighbours' states, so its weight in the filled states can be too high.", "These states are calculated without spin–orbit coupling, which would split In 5p and Se 4p.", "The remaining notes are on the crystal's structure and ground state.", "The gap in r²SCAN+rVV10 is typically 20 to 30% too narrow, by our tests."], "structure": {"cell": {"a": 4.191, "b": 7.763, "c": 8.755, "alpha": 115.24, "beta": 92.8, "gamma": 99.74}, "sites": [["Sr", "1a", 0, 0, 0], ["Sr", "1a", 0.2256, 0.6033, 0.3638], ["In", "1a", 0.7335, 0.1762, 0.5769], ["In", "1a", 0.7676, 0.467, 0.9042], ["Se", "1a", 0.213, 0.2041, 0.4059], ["Se", "1a", 0.3752, 0.718, 0.0461], ["Se", "1a", 0.6295, 0.3206, 0.1181], ["Se", "1a", 0.8048, 0.8657, 0.617]], "relaxed_in": "r²SCAN+rVV10", "starting_structure": "a calculated one from the Alexandria database"}, "values": {"filled_shells": {"In 5s": {"electrons_per_atom": 1.1, "centre_eV": -5.31, "lower_mark_eV": -9.8, "upper_mark_eV": -1.9}, "In 5p": {"electrons_per_atom": 1.6, "centre_eV": null, "lower_mark_eV": null, "upper_mark_eV": -0.9}, "Se 4p": {"electrons_per_atom": 5.0, "centre_eV": -2.07, "lower_mark_eV": -4.0, "upper_mark_eV": -0.9}}, "shares_within_0.3_eV_of_the_valence_band_top_percent": {"Se 4p": 67, "In 5p": 18, "In 5s": 8, "Sr 4d": 4, "the rest": 3}, "shares_within_0.3_eV_of_the_conduction_band_bottom_percent": {"In 5s": 29, "Se 4p": 27, "In 5p": 17, "Sr 4d": 10, "the rest": 18}, "shares_of_the_highest_filled_state_percent": {"Se 4p": 65, "In 5p": 22, "In 5s": 6, "Sr 4d": 4, "the rest": 3}, "shares_of_the_lowest_empty_state_percent": {"In 5s": 36, "Se 4p": 25, "In 5p": 11, "Sr 4d": 3, "the rest": 24}}, "ground_state": {"method": "r²SCAN+rVV10", "program": "our DFT code", "energy_above_hull_meV_per_atom": 113, "magnetic_order": "none"}, "notes_on_the_results": {"notes": ["Part of In 5p lies far down, among the s bands, which pull its lower mark down to −12.3 eV, and can pull its centre too, which comes out at −4.02 eV, so neither is given as a value."]}, "run_times": {"this_property": ["Our DFT code, r²SCAN+rVV10 single point with density of states, 2 runs (8 atoms, 96 k-points, 784-point k-mesh for the density of states): 50 s to 1.7 min each on 16 vCPUs.", "Of these, the runs added for the analysis of the shells (methods run: r²SCAN+rVV10) used 13 vCPU-minutes.", "Of these, the runs added for the analysis of the band edges (methods run: r²SCAN+rVV10) used 27 vCPU-minutes.", "A calculation may also rest on runs that weren't added for it."]}}